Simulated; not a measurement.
{"formula": "BaCdSbI", "space_group": "R-3m", "property": "refractive index and optical absorption", "method": {"name": "r²SCAN+rVV10 by independent particles, moved to HSE06's gap, without excitons, local fields, phonons or spin–orbit coupling", "program": "dft", "known_error": "In our tests on 54 crystals with direct gaps over 1.2 eV, it missed the refractive index measured below the gap by 3% on average, while Abbe numbers were about a quarter too high, and absorption near the edge was often only half the measured."}, "notes": ["Local fields would lower the index and the absorption most for light polarised perpendicular to its layers. In our tests on four layered semiconductors, that index less the one within the layers was 0.2 to 0.6 too high, so a large birefringence may be half the real one, and a small one many times too small or of the wrong sign. If p, d or f levels of Sb and I form a band edge, spin–orbit coupling mixes them, which can brighten a weak or forbidden transition, though not one that parity forbids, and can shrink the spread between polarisations.", "The remaining notes are on the crystal's structure and ground state.", "The ground state's two gaps alone don't show whether spin–orbit coupling has inverted the bands.", "With spin–orbit coupling a gap in r²SCAN+rVV10 is usually too narrow, unless the bands are inverted, so it needn't be nearer the real one than the gap without."], "caution": "Some of these results are doubtful; see the notes after them.", "structure": {"cell": {"a": 4.847, "c": 45.578}, "sites": [["Ba", "6c", 0, 0, 0.0883], ["Cd", "6c", 0, 0, 0.3099], ["Sb", "6c", 0, 0, 0.375], ["I", "6c", 0, 0, 0.2025]], "relaxed_in": "r²SCAN+rVV10", "starting_structure": "a calculated one from the Alexandria database"}, "values": {"refractive_index_at_long_wavelengths": 2.81, "electronic_permittivity": 7.87, "refractive_index_at_589_nm": 3.22, "refractive_index_at_589_nm_by_polarisation": {"across c": 3.32, "along c": 3.04}, "birefringence_at_long_wavelengths": 0.251, "birefringence_at_589_nm": 0.277, "abbe_number": null, "onset_of_direct_absorption_at_1_per_μm_eV": 1.32, "onset_above_band_gap_eV": 0.58, "onset_of_direct_absorption_at_10_per_μm_eV": 2.22, "direct_absorption_at_589_nm_per_μm": 9.5, "efficiency_of_an_ideal_solar_cell_0.5_μm_thick_by_direct_absorption_percent": 14.9}, "ground_state": {"method": "r²SCAN+rVV10", "program": "dft", "energy_above_hull_meV_per_atom": 51, "magnetic_order": "none"}, "notes_on_the_results": {"notes": ["Every transition is moved up by 0.29 eV, which makes the least direct gap 0.74 eV, as in HSE06. That is also its band gap.", "The transition across r²SCAN+rVV10's least direct gap, at Γ, is forbidden or nearly so: its Kane energy 2|p|²/m is under 0.01 eV. The first transition at that point whose mean Kane energy is 1 eV or more lies 0.60 eV higher.", "Direct absorption that is under 1 per μm, but can still matter in a thick piece, begins at the least direct gap of 0.74 eV.", "Some polarisation reaches 1 per μm at 1.31 eV, and at 2.31 eV all of them do, a spread of 0.99 eV. By axis, it is first reached at 1.31 eV across c and 2.31 eV along c.", "Up to 8 eV, the mean ε₂, smoothed by 0.1 eV, has peaks of 1.9 at 1.5 eV, 15 at 3.3 eV and 8.2 at 4.9 eV.", "Light of 589 nm lies above the direct gap, so the index there is the real part of a complex one, which we haven't tested and which can change fast with the wavelength. The mean index rises by 0.2326 from 656 to 486 nm, for an Abbe number of 9.5, which doesn't count, since the crystal absorbs at or near those wavelengths.", "Sunlight (AM1.5G) offers 58.3 mA/cm² above the band gap of 0.74 eV, of which a film 500 nm thick on a mirror, with no reflection at its front, absorbs 36.1. With only the radiative loss of a perfect absorber with that gap, a film's efficiency would be 14.9%.", "Spin–orbit coupling, which is left out, narrows the least direct gap by 0.22 eV, and may move the onsets by as much. The absorption at 589 nm could then be much stronger.", "The onsets share the error of HSE06's gap. In our tests on 27 semiconductors to which it gave under 1 eV, HSE06 missed the measured gap by 0.2 eV on average.", "The remaining notes are on the crystal's structure and ground state.", "In r²SCAN+rVV10, a gap as narrow as this crystal's is often half the real one, or less."]}, "run_times": {"this_property": ["HSE06 single point with band energies (8 atoms, 64 k-points, bands at 1 k-point): 30 s on 16 vCPUs (Intel Xeon).", "r²SCAN+rVV10 single point with independent-particle optics (8 atoms, 121 k-points, 125 bands, k·p interpolation between the k-points): 1.8 min on 4 vCPUs (Intel Xeon).", "r²SCAN+rVV10 single point with independent-particle optics (8 atoms, 121 k-points, 1 k-point for the optics, 22 empty bands): 52 s on 4 vCPUs (Intel Xeon).", "Together these used 19 vCPU-minutes."]}}